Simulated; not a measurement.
{"formula": "MnNi2Pt8", "space_group": "C2/m", "property": "magnetic moments under pressure", "method": {"name": "r²SCAN, from cells of slightly less and more volume with the shape and atoms relaxed, at 0 K", "program": "dft", "known_error": "In our tests of r²SCAN on three strongly magnetic metals, the net moment's fall with pressure was within 12% of the measured one in two of them, but three times too small in YFe₂, and in 29 crystals whose d ln m/d ln V was 1 or more, another meta-GGA found no magnetic order in half, and typically differed by a factor of two in the rest."}, "notes": ["The values leave out spin–orbit coupling.", "The remaining notes are on the crystal's structure and ground state.", "r²SCAN can give a metal moments that are too large, or that the real one lacks, and can choose the wrong order."], "structure": {"cell": {"a": 13.909, "b": 3.884, "c": 6.154, "beta": 106.43}, "sites": [["Mn", "2a", 0, 0, 0], ["Ni", "4i", 0.2749, 0, 0.3634], ["Pt", "4i", 0.0986, 0, 0.4551], ["Pt", "4i", 0.1816, 0, 0.9208], ["Pt", "4i", 0.3589, 0, 0.8047], ["Pt", "4i", 0.4534, 0, 0.2734]], "relaxed_in": "r²SCAN", "starting_structure": "a calculated one from the Alexandria database"}, "values": {"log_moment_slope_with_log_volume": 0.77, "hydrostatic_bulk_modulus_GPa": 229}, "ground_state": {"method": "r²SCAN", "program": "dft", "energy_above_hull_meV_per_atom": 39, "magnetic_order": "ferromagnetic"}, "notes_on_the_results": {"notes": ["With 2% less and more volume (steps of 0.02 in ln V), and the shape and atoms relaxed, in the same magnetic order, the pressure changes by +4.83 and −4.33 GPa, which is a bulk modulus of 229 GPa. Each 1% of volume changes a by 0.37%, b by 0.30% and c by 0.33%, and the angles too.", "The integral of the spin density's size, which is 0.82 μB per atom, changes by −1.59% when squeezed and by +1.47% when stretched, so d ln m/d ln V is 0.77. The net moment changes by −0.134 and +0.124 μB per formula unit."]}, "run_times": {"this_property": ["r²SCAN relaxation in a fixed cell, 9 runs (11 atoms, 600 k-points, spin-polarised): from 29 s (2 steps) to 2.4 min (3 steps) on 16 vCPUs, summing to 14 min."]}}